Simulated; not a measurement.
{"material": "La₀.₅Y₀.₅InO₃/LaSc₀.₇₅Y₀.₂₅O₃ on SrHfO₃(001)", "family": "junctions of perovskite oxides", "design": {"substrate": "SrHfO3", "face": "001", "first": "La0.5Y0.5InO3", "second": "LaSc0.75Y0.25O3"}, "junction": "La₀.₅Y₀.₅InO₃/LaSc₀.₇₅Y₀.₂₅O₃ on SrHfO₃(001)", "structure": "perovskite", "substrate": "SrHfO₃", "face": "(001)", "method": {"program": "dft", "version": "0.2.0 for most permittivities and relaxations of superlattices", "settings": "PAW at 520 eV. Each layer is relaxed in r²SCAN as a strained bulk crystal. Its band edges are those of a dielectric-dependent hybrid, which is PBE0 with its share of exact exchange set once to the inverse of the layer's electronic permittivity in r²SCAN. r²SCAN adds the shifts from a finer k-mesh and from spin–orbit coupling. The potentials at the atoms of an r²SCAN superlattice line up the two layers, whose middles are held while the interfaces relax, and the barriers are the mean of its two interfaces'."}, "check_against_measurements": {"summary": "The barrier for holes was compared with five measured junctions (Schafranek et al., 2011; Treske et al., 2015; Baniecki et al., 2017; Kim et al., 2019; Hoffmann et al., 2026), which are too few for a verdict. Two of the five are photoemission values that their authors think 0.3 and 0.4 eV too small, and two more junctions were left out since laboratories disagree. Its mean error was 0.58 eV in a value, more than the measured values' mean size of 0.34 eV, and 0.43 eV in a change between two junctions, which beats predicting no change (0.73 eV) only through one of the five. Two barriers calculated as 1.1 eV were measured as 0.16 and 0.30 eV, and one calculated as −0.54 eV as 0.15 eV. HSE06, which hadn't been chosen beforehand, did better on the same five, with 0.37 eV in a value and 0.16 eV in a change. The barrier for electrons did worse than predicting no change, with a mean error of 1.2 eV on six junctions, whose values were derived from valence offsets and gaps, or from tunnelling fits that their authors call underestimates (Kim et al., 2017 and 2019; Cho et al., 2021). Alloys and the gaps are unchecked.", "properties": {"barrier for holes": {"bar": "missed, with too few cases, an error in a change of 0.43 eV, against a bar of 0.35 and 0.73 for predicting no change, and an error in a value of 0.58 eV, against a bar of 0.17", "least_change_taken_as_resolved": "0.75 eV"}}, "failed": {"barrier for electrons": "an error in a change of 0.83 eV, against a bar of 0.13 and 0.27 for predicting no change"}}, "warnings": "An alloy is one small ordered cell, the interfaces are undoped, and the atoms don't vibrate. Whether a layer could be grown, or would relax its strain, separate or take another structure, is untested. Each bulk layer keeps a centre of inversion, so a ferroelectric is calculated unpolarised. The superlattice's free planes can polarise. In five junctions with a titanate, barring their moves in the plane changed the r²SCAN line-up by up to 0.05 eV. Relaxed in the DFT code's r²SCAN, eleven alloys' lattice constants lay from 0.1% below to 0.8% above the interpolated ones, so an alloy's strains can be out by that much. Two B cations in equal amounts are in rock-salt order, whose gap may be far from a random alloy's. The layers share an AO plane at one interface and a BO₂ plane at the other, and the barriers are the mean of the two. Those planes leave no charge even where the cations' valences differ, so any electron gas is left out.", "definitions": "The barrier for electrons is the second layer's conduction edge less the first's, and that for holes is the first's valence edge less the second's. Of the four methods, the last is the result, and the only one that the check against measurements speaks of. The substrate only sets the lattice in the plane. Strain is positive under tension, against a lattice that in an alloy is interpolated linearly between calculated ones.", "barriers_from_the_first_layer_into_the_second_eV": {"r²SCAN": {"electrons": 0.949, "holes": 0.168}, "HSE06": {"electrons": 1.42, "holes": 0.215}, "dielectric-dependent hybrid": {"electrons": 1.385, "holes": 0.157}, "that hybrid with spin–orbit coupling": {"electrons": 1.39, "holes": 0.153}}, "calculated_alignment": "straddling (type I)", "layers": [{"material": "La₀.₅Y₀.₅InO₃", "is_an_ordered_model_of_an_alloy": true, "strains_along_the_cell_vectors_in_the_plane_percent": [0.4, 0.4], "principal_strains_in_the_plane_percent": [0.4, 0.4], "strain_along_the_growth_percent": -0.01, "mean_bonds_A": {"In–O": 2.173}, "mean_B_O_B_angles_degrees": {"in the plane": 141.8, "across the plane": 136.6}, "electronic_permittivity_r2scan": 4.37, "share_of_exact_exchange": 0.229, "orbitals_of_the_edges_r2scan": {"valence": {"O 2p": 0.942, "In 4d": 0.051}, "conduction": {"O 2s": 0.256, "O 2p": 0.15, "In 5s": 0.333, "La 5s": 0.01, "La 6s": 0.143, "Y 4s": 0.006, "Y 5s": 0.097}}, "gap_eV": {"r²SCAN": 3.38, "HSE06": 4.204, "dielectric-dependent hybrid": 4.737, "that hybrid with spin–orbit coupling": 4.737}, "structure_before_relaxing_A": {"symbols": ["O", "O", "O", "O", "O", "O", "O", "O", "O", "O", "O", "O", "In", "In", "In", "In", "La", "Y", "La", "Y"], "cell": [[5.78, 0.0, 0.0], [0.0, 5.78, 0.0], [0.0, 0.0, 8.122545]], "positions": [[1.3005, 1.5895, -0.203054], [4.1905, 1.3005, 0.203054], [1.5895, 4.4795, -0.203054], [4.4795, 4.1905, 0.203054], [0.289013, 0.0, 2.030636], [2.600987, 2.89, 2.030636], [1.3005, 1.5895, 4.264327], [4.1905, 1.3005, 3.858218], [1.5895, 4.4795, 4.264327], [4.4795, 4.1905, 3.858218], [-0.289013, 0.0, 6.091909], [3.179013, 2.89, 6.091909], [0.0, 0.0, 0.0], [2.89, 2.89, 0.0], [0.0, 0.0, 4.061273], [2.89, 2.89, 4.061273], [2.89, 0.0, 2.030636], [0.0, 2.89, 2.030636], [2.89, 0.0, 6.091909], [0.0, 2.89, 6.091909]]}, "structure_after_relaxing_A": {"symbols": ["O", "O", "O", "O", "O", "O", "O", "O", "O", "O", "O", "O", "In", "In", "In", "In", "La", "Y", "La", "Y"], "cell": [[5.78, 0.0, 0.0], [0.0, 5.78, 0.0], [0.0, 0.0, 8.141415]], "positions": [[1.099314, 1.796107, 7.572647], [4.027809, 1.147792, 0.509477], [1.752191, 4.632208, 7.631938], [4.680686, 3.983893, 0.568768], [0.649838, 0.398859, 2.035354], [2.070852, 3.149186, 2.035354], [1.099314, 1.796107, 4.639475], [4.027809, 1.147792, 3.56123], [1.752191, 4.632208, 4.580185], [4.680686, 3.983893, 3.50194], [5.130162, -0.398859, 6.106061], [3.709148, 2.630814, 6.106061], [0.0, -0.0, -0.0], [2.89, 2.89, -0.0], [0.0, -0.0, 4.070707], [2.89, 2.89, 4.070707], [2.948849, -0.302413, 2.035354], [-0.109668, 2.578716, 2.035354], [2.831151, 0.302413, 6.106061], [0.109668, 3.201284, 6.106061]]}}, {"material": "LaSc₀.₇₅Y₀.₂₅O₃", "is_an_ordered_model_of_an_alloy": true, "strains_along_the_cell_vectors_in_the_plane_percent": [-0.34, -0.34], "principal_strains_in_the_plane_percent": [-0.34, -0.34], "strain_along_the_growth_percent": 0.47, "mean_bonds_A": {"Sc–O": 2.117, "Y–O": 2.222}, "mean_B_O_B_angles_degrees": {"in the plane": 146.6, "across the plane": 144.9}, "electronic_permittivity_r2scan": 4.54, "share_of_exact_exchange": 0.22, "orbitals_of_the_edges_r2scan": {"valence": {"O 2p": 0.961, "La 5p": 0.009, "La 5d": 0.018, "La 4f": 0.006}, "conduction": {"O 2p": 0.022, "Sc 3d": 0.557, "Y 4d": 0.061, "La 5d": 0.095, "La 4f": 0.264}}, "gap_eV": {"r²SCAN": 4.498, "HSE06": 5.839, "dielectric-dependent hybrid": 6.279, "that hybrid with spin–orbit coupling": 6.28}, "structure_before_relaxing_A": {"symbols": ["O", "O", "O", "O", "O", "O", "O", "O", "O", "O", "O", "O", "Sc", "Sc", "Sc", "Y", "La", "La", "La", "La"], "cell": [[5.78, 0.0, 0.0], [0.0, 5.78, 0.0], [0.0, 0.0, 8.219017]], "positions": [[1.3005, 1.5895, -0.205486], [4.1905, 1.3005, 0.205486], [1.5895, 4.4795, -0.205486], [4.4795, 4.1905, 0.205486], [0.288985, 0.0, 2.054754], [2.601015, 2.89, 2.054754], [1.3005, 1.5895, 4.314995], [4.1905, 1.3005, 3.904022], [1.5895, 4.4795, 4.314995], [4.4795, 4.1905, 3.904022], [-0.288985, 0.0, 6.164262], [3.178985, 2.89, 6.164262], [0.0, 0.0, 0.0], [2.89, 2.89, 0.0], [0.0, 0.0, 4.109508], [2.89, 2.89, 4.109508], [2.89, 0.0, 2.054754], [0.0, 2.89, 2.054754], [2.89, 0.0, 6.164262], [0.0, 2.89, 6.164262]]}, "structure_after_relaxing_A": {"symbols": ["O", "O", "O", "O", "O", "O", "O", "O", "O", "O", "O", "O", "Sc", "Sc", "Sc", "Y", "La", "La", "La", "La"], "cell": [[5.78, 0.0, 0.0], [0.0, 5.78, 0.0], [-0.035503, -0.024495, 8.240433]], "positions": [[1.171977, 1.663331, 7.803341], [4.096226, 1.193243, 0.44609], [1.648271, 4.562262, 7.794343], [4.57252, 4.092174, 0.437092], [0.603691, 0.202569, 2.045475], [2.264932, 3.100688, 1.982026], [1.056616, 1.707151, 4.610843], [4.069583, 1.083683, 3.606676], [1.674914, 4.671822, 4.633757], [4.687881, 4.048354, 3.629591], [5.140806, -0.227064, 6.194958], [3.479564, 2.654817, 6.258407], [0.0, -0.0, -0.0], [2.89, 2.89, -0.0], [-0.017752, -0.012248, 4.120217], [2.872248, 2.877752, 4.120217], [2.951938, -0.238378, 1.999424], [-0.069226, 2.628124, 2.016266], [2.792559, 0.213883, 6.241009], [0.033723, 3.127381, 6.224167]]}}], "superlattice": {"thicknesses_A": {"La₀.₅Y₀.₅InO₃": 22.4, "LaSc₀.₇₅Y₀.₂₅O₃": 26.8}, "atoms_held": [1, 3, 6, 8, 11, 14, 17, 20, 23, 26, 29, 31, 34, 36, 39, 42, 45, 48, 51, 53, 56, 59, 63, 66, 70, 73, 76, 79, 82, 85, 89, 92, 95, 98, 102, 105, 108, 111, 115, 118], "structure_before_relaxing_A": {"symbols": ["O", "O", "O", "O", "O", "O", "O", "O", "O", "O", "O", "O", "O", "O", "O", "O", "O", "O", "O", "O", "O", "O", "O", "O", "O", "O", "O", "O", "O", "O", "O", "O", "O", "In", "In", "In", "In", "In", "In", "In", "In", "In", "In", "In", "La", "La", "La", "Y", "Y", "Y", "La", "La", "Y", "Y", "Y", "O", "O", "O", "O", "O", "O", "O", "O", "O", "O", "O", "O", "O", "O", "O", "O", "O", "O", "O", "O", "O", "O", "O", "O", "O", "O", "O", "O", "O", "O", "O", "O", "O", "O", "O", "O", "O", "O", "O", "Sc", "Sc", "Sc", "Sc", "Sc", "Sc", "Sc", "Sc", "Sc", "Sc", "Y", "Y", "Y", "La", "La", "La", "La", "La", "La", "La", "La", "La", "La", "La", "La", "La"], "cell": [[5.78, 0.0, 0.0], [0.0, 5.78, 0.0], [-0.115385, -0.079609, 49.170298]], "positions": [[0.983929, 1.716498, 48.601531], [1.099314, 1.796107, 7.572647], [1.099314, 1.796107, 15.714062], [4.027809, 1.147792, 8.650892], [4.027809, 1.147792, 16.792307], [1.636806, 4.552599, 48.660822], [1.752191, 4.632208, 7.631938], [1.752191, 4.632208, 15.773353], [4.680686, 3.983893, 8.710183], [4.680686, 3.983893, 16.851598], [0.649838, 0.398859, 2.035354], [0.649838, 0.398859, 10.176769], [0.649838, 0.398859, 18.318184], [2.070852, 3.149186, 2.035354], [2.070852, 3.149186, 10.176769], [2.070852, 3.149186, 18.318184], [1.099314, 1.796107, 4.639475], [1.099314, 1.796107, 12.78089], [1.099314, 1.796107, 20.922305], [4.027809, 1.147792, 3.56123], [4.027809, 1.147792, 11.702645], [4.027809, 1.147792, 19.84406], [1.752191, 4.632208, 4.580185], [1.752191, 4.632208, 12.7216], [1.752191, 4.632208, 20.863015], [4.680686, 3.983893, 3.50194], [4.680686, 3.983893, 11.643355], [4.680686, 3.983893, 19.78477], [5.130162, 5.381141, 6.106061], [5.130162, 5.381141, 14.247476], [3.709148, 2.630814, 6.106061], [3.709148, 2.630814, 14.247476], [3.709148, 2.630814, 22.388891], [0.0, 0.0, 0.0], [0.0, 0.0, 8.141415], [0.0, 0.0, 16.28283], [2.89, 2.89, 8.141415], [2.89, 2.89, 16.28283], [0.0, 0.0, 4.070707], [0.0, 0.0, 12.212122], [0.0, 0.0, 20.353537], [2.89, 2.89, 4.070707], [2.89, 2.89, 12.212122], [2.89, 2.89, 20.353537], [2.948849, 5.477587, 2.035354], [2.948849, 5.477587, 10.176769], [2.948849, 5.477587, 18.318184], [5.670332, 2.578716, 2.035354], [5.670332, 2.578716, 10.176769], [5.670332, 2.578716, 18.318184], [2.831151, 0.302413, 6.106061], [2.831151, 0.302413, 14.247476], [0.109668, 3.201284, 6.106061], [0.109668, 3.201284, 14.247476], [0.109668, 3.201284, 22.388891], [1.198604, 1.681702, 24.011907], [1.163101, 1.657207, 32.25234], [1.127598, 1.632712, 40.492773], [4.08735, 1.187119, 24.895089], [4.051847, 1.162624, 33.135522], [4.016344, 1.138129, 41.375955], [4.096226, 1.193243, 0.44609], [1.674898, 4.580633, 24.002909], [1.639395, 4.556138, 32.243342], [1.603892, 4.531643, 40.483775], [4.563644, 4.08605, 24.886091], [4.528141, 4.061555, 33.126524], [4.492638, 4.03706, 41.366957], [4.57252, 4.092174, 0.437092], [0.594815, 0.196445, 26.494474], [0.559312, 0.17195, 34.734907], [0.523809, 0.147455, 42.97534], [2.256056, 3.094564, 26.431025], [2.220553, 3.070069, 34.671458], [2.18505, 3.045574, 42.911891], [1.04774, 1.701027, 29.059842], [1.012237, 1.676532, 37.300275], [0.976734, 1.652037, 45.540708], [4.060707, 1.077559, 28.055675], [4.025204, 1.053064, 36.296108], [3.989701, 1.028569, 44.536541], [1.666038, 4.665698, 29.082756], [1.630535, 4.641203, 37.323189], [1.595032, 4.616708, 45.563622], [4.679005, 4.04223, 28.07859], [4.643502, 4.017735, 36.319023], [4.607999, 3.99324, 44.559456], [5.167433, 5.571307, 22.403524], [5.13193, 5.546812, 30.643957], [5.096427, 5.522317, 38.88439], [5.060924, 5.497822, 47.124823], [3.470688, 2.648693, 30.707406], [3.435185, 2.624198, 38.947839], [3.399682, 2.599703, 47.188272], [-0.008876, -0.006124, 24.448999], [-0.044379, -0.030619, 32.689432], [-0.079882, -0.055114, 40.929865], [2.881124, 2.883876, 24.448999], [2.845621, 2.859381, 32.689432], [2.810118, 2.834886, 40.929865], [2.89, 2.89, -0.0], [-0.026628, -0.018372, 28.569216], [-0.062131, -0.042867, 36.809649], [-0.097634, -0.067362, 45.050082], [2.863372, 2.871628, 28.569216], [2.827869, 2.847133, 36.809649], [2.792366, 2.822638, 45.050082], [2.943062, 5.535498, 26.448423], [2.907559, 5.511003, 34.688856], [2.872056, 5.486508, 42.929289], [5.701898, 2.622, 26.465265], [5.666395, 2.597505, 34.705698], [5.630892, 2.57301, 42.946131], [2.819186, 0.232254, 22.449575], [2.783683, 0.207759, 30.690008], [2.74818, 0.183264, 38.930441], [2.712677, 0.158769, 47.170874], [0.024847, 3.121257, 30.673166], [-0.010656, 3.096762, 38.913599], [-0.046159, 3.072267, 47.154032]]}, "structure_after_relaxing_A": {"symbols": ["O", "O", "O", "O", "O", "O", "O", "O", "O", "O", "O", "O", "O", "O", "O", "O", "O", "O", "O", "O", "O", "O", "O", "O", "O", "O", "O", "O", "O", "O", "O", "O", "O", "In", "In", "In", "In", "In", "In", "In", "In", "In", "In", "In", "La", "La", "La", "Y", "Y", "Y", "La", "La", "Y", "Y", "Y", "O", "O", "O", "O", "O", "O", "O", "O", "O", "O", "O", "O", "O", "O", "O", "O", "O", "O", "O", "O", "O", "O", "O", "O", "O", "O", "O", "O", "O", "O", "O", "O", "O", "O", "O", "O", "O", "O", "O", "Sc", "Sc", "Sc", "Sc", "Sc", "Sc", "Sc", "Sc", "Sc", "Sc", "Y", "Y", "Y", "La", "La", "La", "La", "La", "La", "La", "La", "La", "La", "La", "La", "La"], "cell": [[5.78, 0.0, 0.0], [0.0, 5.78, 0.0], [-0.115385, -0.079609, 49.170298]], "positions": [[1.119317, 1.639175, 48.698618], [1.099314, 1.796107, 7.572647], [1.100229, 1.793645, 15.715683], [4.027809, 1.147792, 8.650892], [4.029169, 1.154558, 16.81382], [1.674696, 4.528106, 48.73267], [1.752191, 4.632208, 7.631938], [1.746989, 4.631276, 15.777853], [4.680686, 3.983893, 8.710183], [4.671994, 3.991065, 16.870372], [0.645252, 0.385346, 2.06079], [0.649838, 0.398859, 10.176769], [0.646147, 0.404311, 18.341406], [2.099218, 3.134962, 2.014071], [2.070852, 3.149186, 10.176769], [2.061697, 3.15081, 18.338761], [1.087536, 1.803744, 4.633507], [1.099314, 1.796107, 12.78089], [1.092952, 1.7985, 20.979063], [4.011109, 1.13844, 3.578791], [4.027809, 1.147792, 11.702645], [4.018676, 1.146266, 19.877603], [1.744924, 4.630978, 4.582975], [1.752191, 4.632208, 12.7216], [1.746006, 4.634204, 20.897358], [4.669552, 3.987952, 3.475406], [4.680686, 3.983893, 11.643355], [4.669615, 3.987519, 19.810346], [5.124328, 5.377606, 6.108619], [5.130162, 5.381141, 14.247476], [3.70649, 2.634271, 6.103418], [3.709148, 2.630814, 14.247476], [3.664355, 2.664301, 22.43274], [0.008956, -0.011901, 0.02276], [0.0, 0.0, 8.141415], [-0.001509, 0.002679, 16.295111], [2.89, 2.89, 8.141415], [2.884984, 2.891105, 16.294603], [-0.009552, -0.00226, 4.079647], [0.0, 0.0, 12.212122], [-0.002549, 0.003383, 20.383717], [2.885164, 2.895834, 4.064306], [2.89, 2.89, 12.212122], [2.876034, 2.88491, 20.384348], [2.945081, 5.498228, 2.02324], [2.948849, 5.477587, 10.176769], [2.947825, 5.477982, 18.344032], [5.676161, 2.575361, 2.03282], [5.670332, 2.578716, 10.176769], [5.657219, 2.58403, 18.339268], [2.827722, 0.305993, 6.100426], [2.831151, 0.302413, 14.247476], [0.109718, 3.200017, 6.11115], [0.109668, 3.201284, 14.247476], [0.09665, 3.20481, 22.440718], [1.121568, 1.76085, 23.933615], [1.163101, 1.657207, 32.25234], [1.126975, 1.633408, 40.492104], [4.035969, 1.158986, 24.846016], [4.051847, 1.162624, 33.135522], [4.015999, 1.138333, 41.374509], [4.085497, 1.221099, 0.541473], [1.654753, 4.573513, 23.949009], [1.639395, 4.556138, 32.243342], [1.603823, 4.53208, 40.485361], [4.559601, 4.085761, 24.884122], [4.528141, 4.061555, 33.126524], [4.492539, 4.037266, 41.364101], [4.65812, 3.974609, 0.523213], [0.599447, 0.208854, 26.457365], [0.559312, 0.17195, 34.734907], [0.520226, 0.149129, 42.973894], [2.266268, 3.088135, 26.394784], [2.220553, 3.070069, 34.671458], [2.185759, 3.042963, 42.914924], [1.064328, 1.693185, 29.060357], [1.012237, 1.676532, 37.300275], [0.974812, 1.652262, 45.543746], [4.073619, 1.080377, 28.03503], [4.025204, 1.053064, 36.296108], [3.985542, 1.033275, 44.538159], [1.674232, 4.66526, 29.061744], [1.630535, 4.641203, 37.323189], [1.589982, 4.619733, 45.549238], [4.687133, 4.045093, 28.055279], [4.643502, 4.017735, 36.319023], [4.595898, 4.003201, 44.540376], [5.154758, 5.420267, 22.431652], [5.136359, 5.545973, 30.632967], [5.096427, 5.522317, 38.88439], [5.039055, 5.475465, 47.104109], [3.472385, 2.649705, 30.697313], [3.435185, 2.624198, 38.947839], [3.411093, 2.595357, 47.208864], [-0.013777, -0.00037, 24.419586], [-0.044379, -0.030619, 32.689432], [-0.081044, -0.053942, 40.928108], [2.886791, 2.902028, 24.393953], [2.845621, 2.859381, 32.689432], [2.809932, 2.834543, 40.930862], [2.891167, 2.873251, 0.046844], [-0.020281, -0.015548, 28.553652], [-0.062131, -0.042867, 36.809649], [-0.101094, -0.067069, 45.037362], [2.870975, 2.868593, 28.547957], [2.827869, 2.847133, 36.809649], [2.794535, 2.828962, 45.058714], [2.954187, 5.527145, 26.439454], [2.907559, 5.511003, 34.688856], [2.871685, 5.48603, 42.928372], [5.709506, 2.631366, 26.421215], [5.666395, 2.597505, 34.705698], [5.631119, 2.577298, 42.94333], [2.833089, 0.275699, 22.440625], [2.78233, 0.207302, 30.681926], [2.74818, 0.183264, 38.930441], [2.698502, 0.179025, 47.142346], [0.028982, 3.119063, 30.663849], [-0.010656, 3.096762, 38.913599], [-0.045409, 3.070086, 47.170889]]}}, "run_times": ["r²SCAN relaxation of a strained layer in the DFT code, 4 runs (20 atoms): 89 to 159 s each on 16 vCPUs (Intel Xeon).", "r²SCAN bands and permittivity of a strained layer in the DFT code, 2 runs (20 atoms): 190 to 278 s each on 16 vCPUs (Intel Xeon).", "r²SCAN, HSE06, dielectric-dependent hybrid and spin–orbit levels of a strained layer in the DFT code, 2 runs (20 atoms): 250 to 316 s each on 16 vCPUs (Intel Xeon).", "r²SCAN relaxation of the superlattice (120 atoms): 304 s on 16 vCPUs (Intel Xeon)."]}